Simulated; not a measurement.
{"formula": "K4OsO6", "space_group": "R-3c", "property": "band gap", "method": {"name": "HSE06, without phonons or spin–orbit coupling, but for the values that name the coupling", "program": "dft", "known_error": "In our tests on 13 compounds of Ru, Rh or Os without moments, to which it gave under 2.3 eV, HSE06's gap was always wider than the measured one, by 0.35 eV on average."}, "notes": ["HSE06's band edges were sought on its k-mesh, at points where the ground state's bands lie at or near their edges, and where its own levels pointed to a narrower gap. So a place that symmetry doesn't fix is usually taken from those bands, and is only rough.", "The change that spin–orbit coupling makes to the gap is from HSE06 made self-consistent with it.", "Coordinates of k are in the reciprocal axes of the conventional cell."], "structure": {"cell": {"a": 10.046, "c": 12.797}, "sites": [["K", "6a", 0, 0, 0.25], ["K", "18e", 0.3563, 0, 0.25], ["Os", "6b", 0, 0, 0], ["O", "36f", 0.0178, 0.1589, 0.4159]], "relaxed_in": "r²SCAN", "starting_structure": "a calculated one from the Alexandria database"}, "values": {"band_gap_eV": 2.78, "gap_type": "indirect", "valence_top_at": "near k = (0, 0, 1.12)", "conduction_bottom_at": "zone-boundary point k = (0, 0.5, 1)", "least_direct_gap_eV": 2.81, "least_direct_gap_at": "zone-boundary point k = (0, 0.5, 1)", "band_gap_with_spin_orbit_eV": 2.62, "least_direct_gap_with_spin_orbit_eV": 2.66}, "ground_state": {"method": "r²SCAN", "program": "dft", "energy_above_hull_meV_per_atom": 0, "band_gap_eV": 1.86, "band_gap_with_spin_orbit_eV": 1.72, "magnetic_order": "none"}, "run_times": {"this_property": ["HSE06 single point with band energies, 2 runs (22 atoms): 28 s (32 k-points, bands at 3 k-points) and 47 s (3×3×3 k-mesh, bands at 2 k-points) on 16 vCPUs.", "HSE06+SOC single point with band energies (22 atoms, 3×3×3 k-mesh, bands at 2 k-points): 2.6 min on 32 vCPUs (AMD EPYC).", "Together these used 1.7 vCPU-hours."]}}